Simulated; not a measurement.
{"formula": "In3AlN4", "space_group": "Cm", "property": "large polarons", "method": {"name": "r²SCAN, by Fröhlich's model and Feynman's solution of it, from the band masses, the Born charges and the vibrations at Γ", "program": "dft", "known_error": "In our tests on six simple semiconductors and halides, the electrons' coupling lay within 20% of the value that follows from measurements in five (listed by Devreese, arXiv:cond-mat/0004497) and was half of it in CuCl (whose measured phonon we took from memory), and holes, edges of d or f bands and compounds of Pb, Bi or Po weren't tested."}, "notes": ["Spin–orbit coupling is left out. Where an edge is made of the levels of In, other than s levels, it can change that carrier's mass severalfold, and the other values change with the mass.", "Masses are in electron masses, at the polar phonons' energy from each band edge, and α is the Fröhlich coupling. The model leaves out short-range forces, which can trap a carrier whatever its α."], "caution": "Some of these results are doubtful; see the notes after them.", "structure": {"cell": {"a": 12.596, "b": 3.421, "c": 5.952, "beta": 117.86}, "sites": [["In", "2a", 0, 0, 0], ["In", "2a", 0.2424, 0, 0.9055], ["In", "2a", 0.4867, 0, 0.4897], ["Al", "2a", 0.7442, 0, 0.4169], ["N", "2a", 0.1964, 0, 0.2227], ["N", "2a", 0.4326, 0, 0.0973], ["N", "2a", 0.6818, 0, 0.6555], ["N", "2a", 0.9157, 0, 0.5901]], "relaxed_in": "r²SCAN", "starting_structure": "an ordered model of a disordered alloy, made by putting other elements into a structure from the Materials Project or the Crystallography Open Database and relaxing it with the learned potential PET-OMat"}, "values": {"electron_frohlich_coupling": 0.278, "electron_polaron_binding_meV": 21, "electron_polaron_mass_m_e": 0.13, "hole_frohlich_coupling": 0.873, "hole_polaron_binding_meV": 68, "hole_polaron_mass_m_e": 1.3, "mean_longitudinal_polar_phonon_meV": 77}, "ground_state": {"method": "r²SCAN", "program": "dft", "energy_above_hull_meV_per_atom": 69, "magnetic_order": "none"}, "notes_on_the_results": {"notes": ["ε∞ is 6.76 and ε₀ is 11.7, and 1/ε∞ − 1/ε₀, as a mean over directions, is 0.0623. The longitudinal polar modes that screen most lie between 70 and 86 meV.", "Electrons, at Γ: the conductivity mass is 0.12, and α uses ⟨√m⟩² = 0.11. Summed over the polar modes, α is 0.28, and with a mean phonon of 77 meV the length √(ħ/2mω) is 21.1 Å. The polaron is bound by 21.5 meV, and its mass is 0.13.", "Holes, at Γ: the conductivity mass is 1.0, and α uses ⟨√m⟩² = 1.1. Summed over the polar modes, α is 0.87, and with a mean phonon of 77 meV the length √(ħ/2mω) is 6.7 Å. The polaron is bound by 68.0 meV, and its mass is 1.3. With the band's anisotropy, the coupling adds to the polaron's mass, to first order, as α = 1.23 would in a round band. By direction and band, the masses run from about 0.12 to 2.7 or more, so one mass stands for them only roughly.", "Each band within 0.12 eV of an edge is calculated out to 0.4 Å⁻¹ from it, and interpolated smoothly between the calculated directions. The conductivity mass is from the carriers' mean squared speed in those bands, by Boltzmann's weights. Their kT is set to two fifths of the phonons' energy, so that a parabolic band's current would be carried at that energy.", "For the coupling and the range of masses, a band is taken as a parabola in each direction, which understates α and the polaron's mass where it flattens further out. Where it doesn't reach the phonons' energy, the parabola is fitted where it comes nearest to that, and is rough. In the coupling, a split-off band counts by its Boltzmann factor at 300 K, or is left out if it's over 0.04 eV away and flat in some direction. A polaron's mass is the conductivity mass times the factor that Feynman's whole solution gives for the ellipsoid that best fits its band.", "With so narrow a calculated gap, ε∞ and a light band's mass can be far off, and the polarons' values with them.", "The remaining notes are on the crystal's structure and ground state.", "At its size, the gap in r²SCAN is typically 20 to 40% too narrow, by our tests, and can be under half the real one."]}, "run_times": {"this_property": ["r²SCAN DFPT Γ-point phonons, permittivity and Born charges with their ground state (8 atoms, 384 k-points, 384-point k-mesh for the density and further k-points of its own for the field's response): 61 s on 16 vCPUs (AMD EPYC).", "r²SCAN single point with band energies (8 atoms, 192 k-points, bands at 98 k-points): 16 s on 4 vCPUs (AMD EPYC).", "Together these used 17 vCPU-minutes."]}}